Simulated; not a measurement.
{"formula": "Mg30ZnCoO32", "space_group": "P4/mmm", "property": "orbital make-up of the electronic states", "method": {"name": "r²SCAN+U (U = 2.3 eV on Co), with Löwdin's projections of the states", "program": "our DFT code", "known_error": "In our tests on eleven compounds of Cr to Ni, VASP's U, which acts on other orbitals than our DFT code's, gave the d states 1 to 9 points more of the valence edge, in one made the lowest empty state another band's, and moved the d states' centre up by up to 0.4 eV and the anion's p down by up to 0.6 in the five where those were compared, while another choice of orbitals often changes a share by 10 to 60% of itself."}, "notes": ["Our DFT code projects the states on free atoms' orbitals, made orthogonal by Löwdin's method, and our own script averages over energy, so counts and shares are approximate.", "A shell's centre is the mean energy of the middle 80% of its filled states, over all its element's atoms, and its marks are the means around their 10% and 90% points. Its count includes its share of the bonds, so a formally empty shell has one too.", "What a shell has below the lowest energy that is counted, as in the 2s bands of N, O and F, is left out, so its count can be short.", "In our tests against measurement (in arXiv:1505.05245 and arXiv:2007.11150), r²SCAN put the d states of Zn and Cd 1.6 to 3.2 eV too high.", "Energies are from the valence-band top, and states are counted down to −12 eV, or −17 for Zn 3d. A shell may have gaps between its marks, so its centre is a mean and needn't be a level. Weight in a distant band can pull a mark far out, and the centre too.", "The U lowers the filled states of the shell that it acts on and raises the empty ones, so these figures depend on its size.", "The shares of the highest filled and the lowest empty state are means over any states that are degenerate with them. Those within 0.3 eV can differ, since a flatter band nearby can outweigh that state.", "The rest of the states lies in shells that aren't named, such as most elements' outer s, or in no orbital, as between the atoms. Most metals' empty p shells aren't projected on, so their neighbours' counts and shares take in part of that weight.", "The remaining notes are on the crystal's structure and ground state.", "In our tests on oxides, the gap in r²SCAN with a U missed measured ones by 0.5 eV on average, and was about as often too wide as too narrow.", "r²SCAN+U can choose the wrong magnetic order, or give one to a crystal that really has none."], "caution": "The crystal's structure or ground state is in some doubt; see the notes after the results.", "values": {"filled_shells": {"Zn 3d": {"electrons_per_atom": 9.9, "centre_eV": -4.99, "lower_mark_eV": -5.7, "upper_mark_eV": -2.6}, "Co 3d": {"electrons_per_atom": 7.2, "centre_eV": -2.58, "lower_mark_eV": -5.3, "upper_mark_eV": -0.3}, "O 2p": {"electrons_per_atom": 5.5, "centre_eV": -2.85, "lower_mark_eV": -4.9, "upper_mark_eV": -1.5}}, "shares_within_0.3_eV_of_the_valence_band_top_percent": {"O 2p": 47, "Co 3d": 47, "Zn 3d": 4, "the rest": 2}, "shares_within_0.3_eV_of_the_conduction_band_bottom_percent": {"Co 3d": 93, "O 2p": 5, "the rest": 2}, "shares_of_the_highest_filled_state_percent": {"O 2p": 68, "Co 3d": 21, "Zn 3d": 7, "the rest": 3}, "shares_of_the_lowest_empty_state_percent": {"Co 3d": 93, "O 2p": 4, "the rest": 2}, "other_spins_edge_below_the_valence_band_top_eV": 0.27, "other_spins_edge_above_the_conduction_band_bottom_eV": 1.03, "top_and_bottom_have_opposite_spins": true}, "structure": {"cell": {"a": 8.417, "c": 8.417}, "sites": [["Mg", "1a", 0, 0, 0], ["Mg", "1b", 0, 0, 0.5], ["Mg", "2e", 0, 0.5, 0.5], ["Mg", "2f", 0, 0.5, 0], ["Mg", "4j", 0.2501, 0.2501, 0], ["Mg", "4k", 0.2502, 0.2502, 0.5], ["Mg", "8s", 0.2501, 0, 0.25], ["Mg", "8t", 0.2501, 0.5, 0.25], ["Zn", "1c", 0.5, 0.5, 0], ["Co", "1d", 0.5, 0.5, 0.5], ["O", "2g", 0, 0, 0.25], ["O", "2h", 0.5, 0.5, 0.2498], ["O", "4i", 0, 0.5, 0.25], ["O", "4l", 0.2498, 0, 0], ["O", "4m", 0.2498, 0, 0.5], ["O", "4n", 0.247, 0.5, 0], ["O", "4o", 0.2469, 0.5, 0.5], ["O", "8r", 0.2504, 0.2504, 0.25]], "relaxed_in": "r²SCAN+U (U = 2.3 eV on Co)", "starting_structure": "a calculated one from the Materials Project"}, "ground_state": {"method": "r²SCAN+U", "program": "our DFT code", "energy_above_hull_meV_per_atom": 3, "magnetic_order": "ferromagnetic", "kind_of_order_is_decided_in_this_method": false}, "notes_on_the_results": {"notes": ["The remaining notes are on the crystal's structure and ground state.", "The magnetic order is undecided, since the lowest states are too close to rank with confidence. The spins lie 8.4 Å or more apart and hardly couple, so they would be paramagnetic at all but the lowest temperatures.", "The electrons with a U may settle in several states, and this is the lowest that a search found in this cell."]}, "run_times": {"this_property": ["Our DFT code, r²SCAN+U single point with density of states (64 atoms, 3×3×3 k-mesh, 7×7×7 k-mesh for the density of states, spin-polarised): 3.3 min on 16 vCPUs (AMD EPYC)."]}}